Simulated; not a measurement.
{"formula": "Pd3Pt4In", "space_group": "C2/m", "property": "electric field gradients and quadrupole couplings", "method": {"name": "r²SCAN", "program": "our DFT code", "known_error": "These runs use's own PAW data, which differ from the ground state's."}, "notes": ["The gradients are for atoms at rest. Vzz is the tensor's principal value of largest size. A coupling is the size of eQVzz/h, for the isotope's tabulated quadrupole moment Q (Stone, IAEA, INDC(NDS)-0833, 2021). A site's number counts its element's sites in the structure's order.", "Spin–orbit coupling is left out, which can move the gradients at and beside Pt and In. In our tests it moved some heavy elements' by next to nothing, and Bi's in Bi₂Se₃ by over half."], "caution": "Some of these results are doubtful; see the notes after them.", "structure": {"cell": {"a": 8.967, "b": 3.937, "c": 7.858, "beta": 115.9}, "sites": [["Pd", "2a", 0, 0, 0], ["Pd", "4i", 0.499, 0, 0.7503], ["Pt", "4i", 0.248, 0, 0.3698], ["Pt", "4i", 0.2519, 0, 0.8785], ["In", "2c", 0, 0, 0.5]], "relaxed_in": "r²SCAN", "starting_structure": "a calculated one from the Alexandria database"}, "values": {"sites": {"Pd1": {"Vzz_1e21_V_per_m2": -2.07, "asymmetry": 0.91, "isotope": "105Pd", "quadrupole_coupling_size_MHz": 33.0, "highest_NQR_line_MHz": 8.85}, "Pd2": {"Vzz_1e21_V_per_m2": -2.17, "asymmetry": 0.05, "isotope": "105Pd", "quadrupole_coupling_size_MHz": 34.6, "highest_NQR_line_MHz": 10.4}, "Pt1": {"Vzz_1e21_V_per_m2": -1.7, "asymmetry": 0.05, "Vzz_axis": "at 51° to its shortest bond (to Pt)"}, "Pt2": {"Vzz_1e21_V_per_m2": 1.69, "asymmetry": 0.88, "Vzz_axis": "at 47° to its shortest bond (to Pt)"}, "In": {"Vzz_1e21_V_per_m2": -1.07, "asymmetry": 0.06, "isotope": "115In", "quadrupole_coupling_size_MHz": 20.0, "highest_NQR_line_MHz": 3.34}}}, "ground_state": {"method": "r²SCAN", "program": "our DFT code", "energy_above_hull_meV_per_atom": 26, "magnetic_order": "none"}, "notes_on_the_results": {"notes": ["By Löwdin's projections in our DFT code, Pt1's d orbitals hold 9.06 electrons, and dxy + dx²−y² − (dxz + dyz)/2 − dz² is +0.03, with z along the axis of Vzz; Pt2's d orbitals hold 9.01 electrons, and dxy + dx²−y² − (dxz + dyz)/2 − dz² is +0.03, with z along the axis of Vzz. These counts move charge from anions to cations, so they compare only between sites with like neighbours, and to about 0.03 electron. A positive imbalance makes Vzz more positive, but uneven p orbitals, which aren't counted, often outweigh it.", "The gradient at Pd1, Pd2, Pt1 and Pt2 is what is left of large parts that cancel. In our repeats of gradients over 0.3 × 10²¹ V/m² that passed our other checks, our DFT code's and VASP's sizes differed by over a quarter at 3 of 36 sites of Pd.", "At Pd1, Pd2 and In, a coarser mesh of k-points may change the gradient by up to a quarter, or by 0.04 × 10²¹ V/m² where it is small.", "We haven't compared a gradient at Pt1 and Pt2 with measurement, so the known error doesn't cover it.", "Where the asymmetry is near 1, Vzz's sign and axis say little.", "The remaining notes are on the crystal's structure and ground state.", "Another structure of this formula, one from Alexandria in space group I4/mmm, lies 8 meV per atom below the crystal."]}, "run_times": {"this_property": ["Our DFT code, r²SCAN single point with electric field gradients (8 atoms, 3,267 k-points): 67 s on 16 vCPUs (Intel Xeon).", "Our DFT code, r²SCAN single point with electric field gradients on a coarser k-mesh as a check (8 atoms, 1,512 k-points): 1.9 min on 4 vCPUs (Intel Xeon).", "Our DFT code, r²SCAN single point (8 atoms, 800 k-points): 13 s on 16 vCPUs (AMD EPYC).", "Together these used 29 vCPU-minutes."]}}